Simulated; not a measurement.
{"formula": "Mg4Pd5Sb4", "space_group": "R3m", "property": "optical response and colour of a metal", "method": {"name": "r²SCAN", "program": "dft", "known_error": "In our tests on 21 metals, its reflectance near 633 nm missed the measured one by 4 percentage points in the median, but by 19 to 28 in copper, TiN and AuAl₂, and in an earlier test by 38 in VN."}, "notes": ["The spectrum is that of independent particles, without local fields or spin–orbit coupling. The free electrons' damping isn't calculated, but taken as 0.1 eV. The transitions between bands are smeared by 0.1 eV, and their lifetimes, which would smooth peaks and dips, are left out.", "A reflectance is a flat surface's at normal incidence, and the colour is that of its mirror reflection in daylight. They and ε are means over polarisations. The film is free-standing and has that mean ε, and the sunlight is AM1.5G. The sphere is far smaller than the wavelength, and a value for a range is a mean over photon energy. The dip is the lowest clear local minimum from 390 to 750 nm, and its place is only rough.", "The lowest plasmon is taken as the first energy at which ε₁ rises through zero with an ε₂ under 2, or under 5 if that zero is sharp. The strongest peak of energy loss can lie far higher."], "structure": {"cell": {"a": 4.494, "c": 43.865}, "sites": [["Mg", "3a", 0, 0, 0], ["Mg", "3a", 0, 0, 0.2437], ["Mg", "3a", 0, 0, 0.4956], ["Mg", "3a", 0, 0, 0.7467], ["Pd", "3a", 0, 0, 0.0602], ["Pd", "3a", 0, 0, 0.3102], ["Pd", "3a", 0, 0, 0.5593], ["Pd", "3a", 0, 0, 0.8084], ["Pd", "3a", 0, 0, 0.9344], ["Sb", "3a", 0, 0, 0.1221], ["Sb", "3a", 0, 0, 0.3726], ["Sb", "3a", 0, 0, 0.6232], ["Sb", "3a", 0, 0, 0.87]], "relaxed_in": "r²SCAN", "starting_structure": "a calculated one from the Open Quantum Materials Database"}, "values": {"unscreened_plasma_energy_of_free_electrons_eV": 4.76, "least_unscreened_plasma_energy_over_polarisations_eV": 3.55, "polarisation_of_plasmon_and_onset": "across c", "lowest_plasmon_eV": 1.98, "interband_onset_eV": null, "width_of_clear_window_above_plasmon_eV": 0.0, "reflectance_percent": {"450 nm": 35, "550 nm": 18, "633 nm": 31, "650 nm": 42}, "permittivity_at_633_nm": {"ε1": -0.71, "ε2": 2.6}, "dip_in_reflectance": {"wavelength_nm": 580, "reflectance_percent": 14}, "interband_ε2": {"0.5 eV": 62, "0.75 eV": 33, "1 eV": 16, "1.25 eV": 7.1, "1.5 eV": 4.0, "2 eV": 2.3, "3 eV": 13, "5 eV": 7.1}, "plasmonic_quality_−ε1/ε2_at_633_nm": 0.27, "colour_CIELAB": {"L*": 52, "a*": 14, "b*": -22, "C*": 26}, "sunlight_absorbed_by_an_opaque_piece_percent": 41, "daylight_through_a_10_nm_film_percent": 69, "width_of_hyperbolic_range_eV": 0.0, "absorption_of_a_small_sphere_in_water_um2_per_um3": {"400 to 700 nm": 19, "700 to 1350 nm": 11}, "mean_interband_ε2_from_800_to_2500_nm": 20}, "ground_state": {"method": "r²SCAN", "program": "dft", "energy_above_hull_meV_per_atom": 10, "magnetic_order": "none"}, "notes_on_the_results": {"notes": ["The free electrons' plasma energy is 4.76 eV (5.3 across c and 3.6 along c). The plasmon is given for light polarised across c, where the crystal conducts best. With the transitions between bands, the lowest plasmon lies at 1.98 eV, where that polarisation's ε₁ rises through zero and ε₂, with the free electrons' part, is 2.8. With such a loss a zero counts only if its width is under a fifth of its energy, and this one's width is 0.33 eV. By axis, the lowest plasmons are: 1.98 eV across c and 2.03 eV along c.", "Up to 8 eV, the mean ε₂ of the transitions between bands has local peaks of 14 at 3.3 eV and 6.8 at 7.1 eV. For light polarised across c, the ε₂ of the transitions between bands is already over 1 at 0.3 eV, the lowest energy that is looked at, so no onset is given. It is over 1 at the plasmon, so no clear window, in which it would stay under 1, opens there.", "At 633 nm, by axis, ε is −0.29 + 2.8i across c and −1.6 + 2.3i along c. Depending on the polarisation, it reflects 26% across c and 42% along c, a contrast of 16 points.", "Between 0.5 and 5 eV, a small sphere of it in water absorbs with its most prominent peak at 1.85 eV, where its cross-section for each volume is 62 μm² per μm³ and ε is −4.0 + 2.7i for the polarisation that absorbs most. The sphere's plasmon needs ε₁ near −3.5 and a small ε₂.", "From 6.79 eV to 6.98 eV, ε₁ is negative for one polarisation and positive for another, and that is the widest of several such stretches. But to count as hyperbolic it has to be larger in size than ε₂ in both, and no such range is 0.05 eV wide. Within that stretch it comes nearest at 6.87 eV, where ε is 0.54 + 6.4i across c and −0.51 + 6.6i along c."]}, "run_times": {"this_property": ["r²SCAN single point with independent-particle optics (13 atoms, 256 k-points, 196 bands, k·p interpolation between the k-points): 3.0 min on 4 vCPUs (AMD EPYC)."]}}